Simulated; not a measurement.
{"formula": "Mn3Ir", "space_group": "Pm-3m", "property": "relaxed structure and ground state", "method": {"name": "optB88-vdW", "program": "VASP 6.6.1", "in_general": "The crystal is relaxed with density functional theory in VASP, a plane-wave PAW code, using optB88-vdW, a nonlocal van der Waals functional, with spin. DFT starts from a learned potential's guess (PET-MAD or PET-OMat) where that lies near the starting structure, and from the starting structure too where the guess goes far. A few collinear magnetic orders are tried wherever a moment survives, and the relaxation keeps the starting symmetry unless such an order lowers it. All this is at 0 K, for perfectly ordered crystals, without zero-point energy, spin–orbit coupling or a Hubbard U. VASP gives the energies, forces and stresses, and our own optimiser moves the atoms and the cell, with the stress corrected for the finite cutoff.", "caveats": ["This functional's exchange is a GGA's, which makes a magnetic insulator's gap far too narrow, or closes it. In our test rev-vdW-DF2 gave NiCl₂ 1.0 eV, where HSE06 gave 4.2."]}, "notes": ["This functional's exchange is a GGA's, which makes a magnetic insulator's gap far too narrow, or closes it. In our test rev-vdW-DF2 gave NiCl₂ 1.0 eV, where HSE06 gave 4.2."], "caution": "Some of these results are doubtful; see the notes after them.", "structure": {"cell": {"a": 3.679}, "sites": [["Mn", "3c", 0, 0.5, 0.5], ["Ir", "1a", 0, 0, 0]], "relaxed_in": "optB88-vdW", "starting_structure": "a calculated one from the Alexandria database", "before_relaxation": {"space_group": "Pm-3m", "cell": {"a": 3.694}, "sites": [["Mn", "3c", 0, 0.5, 0.5], ["Ir", "1a", 0, 0, 0]]}}, "values": {"volume_Å3_per_atom": 12.45, "density_g_per_cm3": 11.91, "formation_energy_eV_per_atom": -0.213, "band_gap_eV": 0.0, "magnetic_order": "ferrimagnetic", "net_spin_moment_μB_per_formula_unit": 1.42, "largest_atomic_spin_moment_μB": 2.61}, "notes_on_the_results": {"notes": ["Relaxed Mn₃Ir: space group Pm-3m, 4 atoms in the primitive cell, 12.45 Å³ per atom, 11.91 g/cm³", "Neighbours: Mn has 8 Mn at 2.60 Å and 4 Ir at 2.60 Å [cuboctahedron]. Ir has 12 Mn at 2.60 Å [cuboctahedron]. The shortest Ir–Ir distance is 3.68 Å.", "Formation energy: −0.213 eV per atom, from antiferromagnetic γ-Mn (space group I4/mmm, not its usual form) and fcc Ir (space group Fm-3m).", "Magnetism: ferrimagnetic, with a net moment of 1.42 μB per formula unit (μ₀M = 0.333 T). Spins are opposed in 2/3 of the Mn–Mn pairs at 2.60 Å and in none at 3.68 Å. The moments within atomic spheres, whose radii are about 0.4 of each atom's shortest bond and so grow with it, are Mn 1.99 and −2.61 μB.", "This is the lowest state found from 19 collinear starts. On one structure close to the final one, rougher runs with fewer k-points give the states these energies in meV per Mn, by the share of Mn–Mn pairs that are opposed: this order (2/3 at 2.60 Å and none at 3.68 Å), −220; 2/3 at 2.60 Å and 1/3 at 3.68 Å, −112; half at 2.60 Å and all at 3.68 Å, −76; half at 2.60 Å and 2/3 at 3.68 Å, −66; parallel (0.8 μB on Mn), 0. With each relaxed and with the full k-points, this state lies 180 meV per Mn below parallel spins. The list leaves out further states, from −53 up.", "By our own fit to the orders' energies, the Mn–Mn pairs at 2.60 Å favour opposed spins, yet this order has 1/3 of them parallel. So a non-collinear order, which this search leaves out, is likely to be lower.", "Band gap (optB88-vdW): none, so it is a metal. The density of states at the Fermi level, averaged over about 0.1 eV, is 0.85 per eV per atom. Its spin polarisation is 25%, in favour of the minority spin."], "on_the_method": {"caveats": ["Its ground state is ferrimagnetic by opposed spins, unequal in size or number, on sites that are all alike in the starting structure."]}}, "run_times": {"this_calculation": ["VASP, optB88-vdW single point, 24 runs (light settings): from 20 s (4 atoms, 500 k-points) to 2.5 min (8 atoms, 250 k-points, spin-polarised) on 16 vCPUs, summing to 30 min.", "The learned potential PET-OMat, finite-difference Hessian to precondition DFT's relaxation, 12 runs: from 6 s to 8 s (both of those: 4 atoms) on 4 vCPUs (Intel Xeon), summing to 87 s.", "VASP, optB88-vdW relaxation, 12 runs (spin-polarised): from 2.8 min (4 atoms, 500 k-points, 5 steps) to 18 min (8 atoms, 200 k-points, 5 steps) on 16 vCPUs, summing to 63 min.", "VASP, optB88-vdW single point with band energies (4 atoms, 2,000 k-points, bands at 210 k-points, spin-polarised): 3.1 min on 16 vCPUs (AMD EPYC).", "Together these used 26 vCPU-hours."]}}